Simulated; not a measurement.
{"subject": "Diffusion of one Cu adatom on Ru(0001) with Mo in a quarter of its top layer", "series": ["Adatoms on Ru(0001) with Mo in a quarter of its top layer, in which the adatom changes", "Cu adatoms on Ru(0001), with a solute in a quarter of its top layer, in which the solute changes"], "substrate": "The cell has Mo₄Ru₆₀ and one adatom, in 10.79 × 10.79 Å at 60°, and is 21.9 Å high. It was cut from the hcp crystal (a = 2.697 Å in r²SCAN+rVV10, and r²SCAN+rVV10's c/a of 1.577), with close-packed rows along x, and its lowest 32 atoms are held. The added element's arrangement is a chosen model, p(2×2), and wasn't compared with others, such as mixed, clustered or misfitted ones. The clean slab was relaxed in each semilocal method, also from one random shake, which found nothing lower by over 0.02 eV. No other reconstruction was tried, whatever the real face does.", "method": {"r²SCAN+rVV10": "Plane-wave PAW in the DFT code, with a cutoff of 450 eV (the middle of a smooth one), 3 × 3 k-points centred on Γ, Gaussian smearing of 0.15 eV extrapolated to zero, and a dipole correction. Sites and saddles were run without spin, unless a test of each found a lower magnetic state. Each site and saddle is converged to 0.03 eV/Å on DFT's own forces, and each saddle's DFT curvature along its path is negative or nearly zero, unless a doubt says otherwise. Forces had an SCF tolerance of 1e-6 eV an atom, which is looser than the default. Each energy had the default, and the program's search for lower electronic states.", "PBEsol": "Converged in the same way at its own lattice constant (-0.2%), with a cutoff of 420 eV. Its points began at r²SCAN+rVV10's, and it had no search of its own for other sites or paths.", "RPBE": "Converged in the same way at its own lattice constant (+1.4%), with a cutoff of 420 eV. Its points began at r²SCAN+rVV10's, and it had no search of its own for other sites or paths.", "search": "The learned potential PET-MAD-S v1.6.0 and then PET-OMAD-S v1.0.0, corrected to this case's 15 r²SCAN+rVV10 points, proposed the structures. From 9 unlike places it found 4 sites and traced 4 paths between sites, and 6 exchanges with one surface atom, of which DFT followed the lowest if it came within about 0.6 eV of the hops. Every energy here is DFT's, but which sites a saddle joins, and the stability of each point in other directions, rest on that corrected potential. An exchange that DFT didn't follow can still end far below the adatom's lowest site.", "left_out": "The energies have no zero-point or thermal part, and no spin–orbit coupling. The cell is neutral, and the surface has no defects but those named."}, "known_errors": ["No measurement on a strained, capped, alloyed or partly covered metal was compared. Against 87 measured barriers on flat faces, mostly of metals, r²SCAN+rVV10's median error is 26% (0.08 eV), more often too high than too low, which misses our mark of 20%. Between cases that share an adatom or a substrate and differ by over 0.1 eV, it has the right order in 169 of 186 pairs, with a mean error of 47% of the mean difference. The measurements have errors too, and those of different laboratories sometimes differ severalfold. On the 67 that all three have, the median errors are 25% in r²SCAN+rVV10, 26% in PBEsol and 19% in RPBE.", "Against 26 measured adsorption energies of metal atoms, nearly all on metals, r²SCAN+rVV10's median error is 26% (0.53 eV; always guessing the measured median gives 15%), and it binds too strongly in 21. That misses our mark of 10%.", "A harder search from other starts, begun on another potential, was made for 24 random cases of this sort. It changed none of 31 barriers by over 0.03 eV, and 2 more had a value in only one of the searches. Rearranged structures are only met by chance, and it met one over 0.1 eV below the usual search's lowest in 1 of those cases. In one its lowest site was 1.6 eV (20%) higher.", "In 15 random cases on flat metals, two more layers with a finer k-mesh and more vacuum changed barriers by a mean of 0.01 eV (2% of their mean size) and at most 0.03 eV, and adsorption energies by a mean of 0.04 eV (1% or less of their mean size) and at most 0.14 eV. In 1 case the larger cell gave no barrier. In one more the two cells' lowest sites were unlike structures, 2.8 eV apart.", "In 11 random cases on flat metals, a wider cell changed barriers by a mean of 0.01 eV (3% of their mean size) and at most 0.07 eV, and adsorption energies by a mean of 0.04 eV (1% of their mean size) and at most 0.11 eV. In one more the two cells' lowest sites were unlike structures, 1.1 eV apart."], "meanings": "An adsorption energy is from the clean slab and the free atom, and is negative where the atom binds. A barrier for hopping is the highest saddle on the lowest route that was found from the adatom's lowest site to a copy of it, less that site's energy. A structure counts as rearranged, and not as a site, if an atom of the slab has left its place, or if the adatom lies over 2 Å below where it would touch the slab from above (by covalent radii).", "energies_eV": {"barrier for hopping, in the easiest direction": {"r²SCAN+rVV10": 0.233, "PBEsol": 0.234, "RPBE": 0.182}, "adsorption energy": {"r²SCAN+rVV10": -3.758, "PBEsol": -3.731, "RPBE": -2.894}}, "agreement_between_methods": ["The barrier for hopping spans 0.052 eV among these 3 methods, or 24% of their mean size.", "The adsorption energy spans 0.864 eV among these 3 methods, or 25% of their mean size.", "They agree on the sign of each energy that more than one of them gives."], "rates_per_second": {"about": "At 25, 100, 250 and 400 °C, for crossing one copy of that saddle from the site that its barrier counts from, by transition-state theory with no tunnelling or recrossing. Every method takes r²SCAN+rVV10's prefactors, which treat the adatom alone, on a held slab, as a quantum harmonic oscillator. The prefactors haven't been checked against measurements, and an error of 0.1 eV in a barrier changes a rate 49-fold at 25 °C and 5.6-fold at 400 °C.", "hopping, in the easiest direction": {"prefactor": "1.9e12, 1.9e12, 1.9e12, 1.9e12 (from vibrations of 2.4, 2.4 and 5.8 THz at the site, and 3.1 and 5.8 THz across the saddle)", "r²SCAN+rVV10": "2.2e8, 1.4e9, 1.1e10, 3.4e10", "PBEsol": "2.1e8, 1.3e9, 1.1e10, 3.4e10", "RPBE": "1.6e9, 6.6e9, 3.4e10, 8.3e10", "fastest_over_slowest": "7.6, 5, 3.2, 2.5"}}, "routes_in_r²SCAN+rVV10": {"barrier for hopping, in the easiest direction": "Routes of this height span the whole plane. On the corrected potential one of them has 4 moves, of 1.3, 1.8, 1.8 and 1.3 Å, and advances by (-2.7, -4.7) Å."}, "sites_and_saddles_in_r²SCAN+rVV10": {"lowest site": {"place": "an hcp hollow (above an atom of the second layer)", "nearest_neighbours_A": "3 Ru at 2.51", "height_over_the_clean_slab's_outermost_atom_A": 1.94, "most_displaced_atom_of_the_slab": "Ru, by 0.03 Å", "adatom's_Bader_charge_e": 0.06, "adatom's_Hirshfeld_moment_muB": 0.0, "change_in_the_work_function_eV": -0.33, "atoms_around_the_adatom_A": "Cu 0.00 0.00 0.00; Ru 1.36 -0.79 -1.95; Ru 0.00 1.57 -1.95; Ru -1.36 -0.79 -1.95; Mo 2.69 1.55 -1.93; Mo 0.00 -3.11 -1.93; Mo -2.69 1.55 -1.93; Ru 0.00 0.00 -4.00"}, "saddle of the hop": {"energy_over_the_lowest_site_eV": 0.233, "place": "a bridge", "nearest_neighbours_A": "1 Ru at 2.41, 1 Mo at 2.52", "height_over_the_clean_slab's_outermost_atom_A": 2.0, "most_displaced_atom_of_the_slab": "Mo, by 0.06 Å", "adatom's_Bader_charge_e": -0.01, "adatom's_Hirshfeld_moment_muB": 0.0, "change_in_the_work_function_eV": -0.35, "adatom's_rough_share_of_the_motion_along_the_path": 0.99, "atoms_around_the_adatom_A": "Cu 0.00 0.00 0.00; Ru -1.28 0.06 -2.03; Mo 1.53 0.06 -2.00; Ru 0.11 -2.24 -1.98; Ru 0.13 2.38 -1.99; Ru -2.58 -2.27 -2.01; Ru -2.59 2.42 -2.01; Ru 2.82 -2.27 -2.01; Ru 0.12 0.84 -4.08"}, "other site 1": {"energy_over_the_lowest_site_eV": 0.06, "place": "0.2 Å from an hcp hollow (above an atom of the second layer)", "nearest_neighbours_A": "2 Ru at 2.47, 1 Mo at 2.65", "height_over_the_clean_slab's_outermost_atom_A": 1.95, "most_displaced_atom_of_the_slab": "Ru, by 0.04 Å", "adatom's_Bader_charge_e": -0.01, "adatom's_Hirshfeld_moment_muB": 0.0, "change_in_the_work_function_eV": -0.32, "atoms_around_the_adatom_A": "Cu 0.00 0.00 0.00; Ru -1.18 -0.93 -1.96; Ru 0.22 1.48 -1.96; Mo 1.58 -0.91 -1.93; Ru -2.50 1.44 -1.95; Ru 0.20 -3.23 -1.96; Ru 2.90 1.44 -1.96; Ru 0.21 -0.12 -4.03"}}, "clean_surface": {"work_function_eV": {"r²SCAN+rVV10": 5.12, "PBEsol": 5.12, "RPBE": 4.78}, "top_layer's_d_band_centre_from_the_Fermi_level_eV": {"r²SCAN+rVV10": {"Mo": -0.35, "Ru": -1.5}}}, "free_atom": {"moment_muB": {"r²SCAN+rVV10": 1.0, "PBEsol": 1.0, "RPBE": 1.0}}, "run_times": ["r²SCAN+rVV10 relaxation of a bulk metal in the DFT code (2 atoms): 12 s on 8 vCPUs (AMD EPYC).", "r²SCAN+rVV10 relaxation of a clean slab (64 atoms): 632 s on 16 vCPUs (AMD EPYC).", "search for sites and paths on the learned potential PET-MAD-S v1.6.0 (65 atoms): 324 s on 8 vCPUs (AMD EPYC).", "r²SCAN+rVV10 single points that steer the search in the DFT code, 2 runs (65 atoms): 39 to 327 s each on 16 vCPUs (AMD EPYC, AMD EPYC 9755).", "search for sites and paths on the learned potential PET-OMAD-S v1.0.0, corrected to the DFT points so far, 3 runs (65 atoms): 60 to 291 s each on 8 vCPUs (AMD EPYC, Intel Xeon).", "r²SCAN+rVV10 points that settle a minimum, and its search for lower states, in the DFT code, 2 runs (65 atoms): 1,290 to 1,859 s each on 16 vCPUs (Intel Xeon 6975P-C).", "r²SCAN+rVV10 points that settle a saddle, and its search for lower states, in the DFT code, 2 runs (65 atoms): 1,192 to 1,551 s each on 16 vCPUs (AMD EPYC, Intel Xeon).", "r²SCAN+rVV10 single point of a clean slab, with the search for lower states, in the DFT code (64 atoms): 718 s on 16 vCPUs (AMD EPYC).", "r²SCAN+rVV10 states of a free atom in the DFT code (1 atoms): 31 s on 8 vCPUs (AMD EPYC).", "r²SCAN+rVV10 single points for the adatom's vibrations in the DFT code, 2 runs (65 atoms): 200 to 222 s each on 16 vCPUs (AMD EPYC).", "PBEsol relaxation of a bulk metal in the DFT code (2 atoms): 8 s on 8 vCPUs (AMD EPYC).", "PBEsol relaxation of a clean slab, 2 runs (64 atoms): 23 to 190 s each on 16 vCPUs (AMD EPYC).", "PBEsol single point of a clean slab, with the search for lower states, in the DFT code (64 atoms): 197 s on 16 vCPUs (AMD EPYC).", "PBEsol states of a free atom in the DFT code (1 atoms): 11 s on 8 vCPUs (AMD EPYC).", "PBEsol points that settle a minimum, and its search for lower states, in the DFT code, 2 runs (65 atoms): 289 to 330 s each on 16 vCPUs (Intel Xeon, Intel Xeon 6975P-C).", "PBEsol points that settle a saddle, and its search for lower states, in the DFT code, 2 runs (65 atoms): 210 to 390 s each on 16 vCPUs (AMD EPYC, Intel Xeon 6975P-C).", "RPBE relaxation of a bulk metal in the DFT code (2 atoms): 8 s on 8 vCPUs (AMD EPYC).", "RPBE relaxation of a clean slab, 2 runs (64 atoms): 21 to 209 s each on 16 vCPUs (AMD EPYC).", "RPBE single point of a clean slab, with the search for lower states, in the DFT code (64 atoms): 215 s on 16 vCPUs (AMD EPYC).", "RPBE states of a free atom in the DFT code (1 atoms): 11 s on 8 vCPUs (AMD EPYC).", "RPBE points that settle a minimum, and its search for lower states, in the DFT code, 2 runs (65 atoms): 337 to 430 s each on 16 vCPUs (AMD EPYC, Intel Xeon).", "RPBE points that settle a saddle, and its search for lower states, in the DFT code, 2 runs (65 atoms): 349 to 714 s each on 16 vCPUs (Intel Xeon)."]}